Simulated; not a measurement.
{"formula": "C10H4Fe2O7S", "space_group": "P-1", "property": "spin–orbit splittings at the band edges", "method": {"name": "r²SCAN with spin–orbit coupling", "program": "dft", "known_error": "In our tests on 11 semiconductors with no atom heavier than tellurium, r²SCAN's split-off energies were typically 5% under the measured ones (in Carrier and Wei, arXiv:cond-mat/0403409), while its gaps are usually too narrow, and its spin splittings have had only one test against measurement (Sakano et al., arXiv:1205.3005)."}, "notes": ["The bands, and so the gap, were made self-consistent with spin–orbit coupling, with no atom moved.", "The crystal has an inversion, which with time reversal keeps every level twofold, so no band's spins are split.", "Coordinates of k are in the reciprocal axes of the conventional cell.", "The remaining notes are on the crystal's structure and ground state.", "In a crystal of molecules, the gap in r²SCAN+rVV10 was typically 35 to 45% narrower than by G₀W₀ in our tests."], "structure": {"cell": {"a": 6.545, "b": 6.696, "c": 15.482, "alpha": 86.47, "beta": 87.25, "gamma": 64.09}, "sites": [["Fe", "2i", 0.0963, 0.2882, 0.2927], ["Fe", "2i", 0.2256, 0.0594, 0.1589], ["H", "2i", 0.2406, -0.0213, 0.4842], ["H", "2i", 0.4006, 0.7083, 0.4489], ["H", "2i", 0.5141, -0.0955, 0.4344], ["H", "2i", 0.5412, -0.047, 0.2791], ["C", "2i", 0.0381, 0.9393, 0.3352], ["C", "2i", 0.032, 0.4875, 0.7831], ["C", "2i", 0.0532, 0.1978, 0.067], ["C", "2i", 0.0742, 0.6054, 0.613], ["C", "2i", 0.254, 0.9499, 0.3465], ["C", "2i", 0.3044, 0.3699, 0.3211], ["C", "2i", 0.3329, 0.7792, 0.1357], ["C", "2i", 0.3586, 0.8829, 0.4337], ["C", "2i", 0.3655, -0.0164, 0.2709], ["C", "2i", 0.4549, 0.0977, 0.1087], ["O", "2i", 0.0542, 0.7126, 0.9917], ["O", "2i", 0.0619, 0.1355, 0.6152], ["O", "2i", 0.1252, 0.3362, 0.829], ["O", "2i", 0.1742, 0.5414, 0.5502], ["O", "2i", 0.413, 0.5915, 0.1265], ["O", "2i", 0.3995, 0.8825, 0.9287], ["O", "2i", 0.4404, 0.4217, 0.3405], ["S", "2i", 0.0869, 0.8971, 0.7638]], "relaxed_in": "r²SCAN+rVV10", "starting_structure": "a measured one from the Crystallography Open Database"}, "values": {"r²SCAN_gap_without_the_coupling_eV": 2.67, "r²SCAN_gap_with_the_coupling_eV": 2.67, "valence_top_at": "near k = (0.08, 0.08, −0.46)", "conduction_bottom_at": "Γ", "valence_spin_splitting_meV": 0, "valence_spin_splitting_coefficient_α_eV_Å": 0, "conduction_spin_splitting_meV": 0, "conduction_spin_splitting_coefficient_α_eV_Å": 0}, "ground_state": {"method": "r²SCAN+rVV10", "program": "dft", "energy_above_hull_meV_per_atom": 321, "magnetic_order": "none"}, "notes_on_the_results": {"notes": ["Without the coupling, neither edge is a threefold level that lies clear of the other bands, so no split-off energy is given.", "The remaining notes are on the crystal's structure and ground state.", "Its volume ends 10% smaller than in the measured structure from which it began. The calculation leaves out thermal and zero-point expansion."]}, "run_times": {"this_property": ["r²SCAN single point, 2 runs (48 atoms): 23 s (24 k-points) and 48 s (72 k-points) on 16 vCPUs (Intel Xeon).", "r²SCAN single point with band energies, 2 runs (48 atoms, 24 k-points): 26 s (bands at 14 k-points) and 38 s (bands at 52 k-points) on 16 vCPUs (Intel Xeon).", "r²SCAN+SOC single point with band energies (48 atoms, 24 k-points, with a search for the band edges over many further k-points): 21 s on 16 vCPUs (AMD EPYC).", "Together these used 42 vCPU-minutes."]}}